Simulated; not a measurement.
{"material": "amorphous Nd₀.₅Zr₀.₅O₁.₅N₀.₁₇ on GaN", "family": "amorphous insulators on GaN and silicon carbide", "design": {"channel": "GaN", "host": "Nd", "guest": "Zr", "share": 0.5, "nitrogen": 0.1}, "what": "one cell of amorphous Nd₀.₅Zr₀.₅O₁.₅N₀.₁₇", "formula": "Nd18Zr18N6O54", "method": "Quenched from the melt with the learned potential PET-MAD, which also gave the vibrations, and relaxed with its cell in r²SCAN (our DFT code). The gap with vibrations is from one snapshot, so its difference from the gap at rest is noisy. A gap is at Γ. It passes over one filled level for every 20 anions, and up to as many empty ones that are spread over fewer than ten atoms. The optical permittivity is from r²SCAN in VASP.", "check_against_measurements": {"summary": "Barriers for holes were compared with 18 photoemission values from three groups, mostly of simple oxides on GaN. A change of insulator within one group's values was 0.63 eV off, against 1.03 eV for predicting no change, but among the metal oxides alone it was hardly better than predicting no change. Barriers for electrons failed the same check (1.6 eV off, no better than no change), and oxynitrides, the interface's own dipole and the other properties are unchecked.", "properties": {"barrier for holes": {"bar": "missed, with an error in a change of 0.63 eV, where 0.5 was allowed and predicting no change gives 1.03", "least_change_taken_as_resolved": "0.65 eV"}}, "failed": {"barrier for electrons": "an error in a change of 1.63 eV, against a bar of 0.50 and 1.60 for predicting no change"}}, "known_limit": "Against 12 measured cases on GaN and SiC, ten of this method's conduction edges were within about 0.8 eV, as often high as low. MgO's was about 3 eV too low, and that of an oxide of Al and Ti 1.5 eV too high. So a change in the barrier for electrons between insulators was no better than predicting none. Where our DFT code holds a lanthanide's 4f shell in the core, it uses pslibrary's PAW files with an added f projector. That projector was set by agreement with VASP, so a repeat in VASP isn't wholly independent.", "caveats": ["The learned potential treated Nd as La. DFT has Nd with its 4f shell in the core, so the edges leave out any 4f levels.", "By our own rule, a cell is partly crystallised if its cations' strongest Bragg peak is over half a perfect crystal's. Glassy ones have 0.15 to 0.4 of it, and some lie between.", "The hybrid's gaps of these glasses can miss those of real films by about 2 eV either way. Silica's is 9.9 eV against a measured 8.9 (Afanas'ev and Stesmans, 2000), and MgO's barriers on GaN are 2.3 eV for holes and 0.1 for electrons, against a measured 1.2 and 2.8 (Supardan and colleagues, 2019)."], "quench_ps": 13.8, "partly_crystallised": false, "density_g_cm3": 6.233, "optical_permittivity_zz": 4.645, "gap_ev": {"r2scan": 3.571, "hse06": 4.449, "dielectric_dependent_pbe0": 4.911, "dielectric_dependent_pbe0_with_vibrations": 4.81}, "cations": {"Nd": {"anions_around": 7.0, "median_bond_angstrom": 2.441}, "Zr": {"anions_around": 6.278, "median_bond_angstrom": 2.124}}, "largest_force_left_ev_angstrom": 0.055, "structure_from_learned_potential": {"lattice_angstrom": [[11.327, 0.0, 0.0], [0.0, 11.327, 0.0], [0.0, 0.0, 11.327]], "sites_fractional": [["Nd", 0.932, 0.1145, 0.6432], ["O", 0.3077, 0.2702, 0.7367], ["Nd", 0.0929, 0.5608, 0.2796], ["O", 0.3227, 0.8554, 0.6847], ["O", 0.2645, 0.5143, 0.6009], ["O", 0.709, 0.3735, 0.554], ["Nd", 0.9236, 0.7586, 0.5055], ["Nd", 0.4434, 0.7696, 0.8467], ["Nd", 0.1374, 0.6165, 0.947], ["Nd", 0.8283, 0.0611, 0.2946], ["Zr", 0.6478, 0.9032, 0.0741], ["Zr", 0.4513, 0.9593, 0.619], ["Zr", 0.0524, 0.098, 0.078], ["O", 0.1376, 0.0967, 0.7116], ["O", 0.4823, 0.4695, 0.4785], ["O", 0.0282, 0.1592, 0.2447], ["Zr", 0.2913, 0.4245, 0.4476], ["O", 0.989, 0.0637, 0.8931], ["Nd", 0.7676, 0.3949, 0.755], ["O", 0.2542, 0.7975, 0.9266], ["O", 0.6014, 0.2294, 0.3869], ["N", 0.633, 0.9836, 0.237], ["O", 0.0926, 0.1215, 0.4791], ["O", 0.6887, 0.5184, 0.348], ["Zr", 0.5892, 0.8348, 0.3495], ["N", 0.3696, 0.2646, 0.473], ["Nd", 0.1236, 0.888, 0.7861], ["Zr", 0.9792, 0.8185, 0.1399], ["O", 0.8425, 0.6049, 0.6377], ["Zr", 0.5367, 0.3144, 0.5612], ["O", 0.8713, 0.2046, 0.4479], ["N", 0.3115, 0.5673, 0.3312], ["O", 0.5072, 0.1362, 0.614], ["O", 0.491, 0.7087, 0.4459], ["O", 0.988, 0.7753, 0.9702], ["Nd", 0.3079, 0.3208, 0.1391], ["O", 0.6723, 0.5778, 0.8312], ["O", 0.9787, 0.9137, 0.339], ["N", 0.754, 0.1208, 0.771], ["O", 0.4366, 0.6281, 0.6903], ["Zr", 0.8929, 0.4147, 0.041], ["O", 0.78, 0.2711, 0.2212], ["O", 0.1212, 0.9433, 0.1275], ["O", 0.9364, 0.4183, 0.3682], ["Nd", 0.2868, 0.7125, 0.5175], ["O", 0.5088, 0.9613, 0.4478], ["O", 0.1988, 0.1874, 0.025], ["Nd", 0.0504, 0.5057, 0.6488], ["O", 0.1355, 0.7107, 0.1433], ["O", 0.8794, 0.0216, 0.0975], ["Zr", 0.4922, 0.5628, 0.3121], ["O", 0.4823, 0.8599, 0.0319], ["O", 0.5956, 0.8392, 0.6378], ["O", 0.9561, 0.3048, 0.7149], ["O", 0.9539, 0.2492, 0.0087], ["O", 0.4952, 0.4272, 0.1898], ["O", 0.93, 0.6857, 0.2642], ["Nd", 0.5956, 0.2125, 0.1525], ["O", 0.0832, 0.6276, 0.4812], ["O", 0.308, 0.0373, 0.5065], ["O", 0.7076, 0.8508, 0.8922], ["N", 0.5301, 0.378, 0.734], ["Zr", 0.6986, 0.9449, 0.7487], ["O", 0.3991, 0.1561, 0.2279], ["Zr", 0.4506, 0.1234, 0.3921], ["Zr", 0.2402, 0.1857, 0.5886], ["Zr", 0.7543, 0.6495, 0.2315], ["O", 0.5099, 0.9814, 0.7906], ["Nd", 0.3002, 0.836, 0.1392], ["Zr", 0.0403, 0.2705, 0.3838], ["O", 0.0645, 0.6903, 0.7565], ["Nd", 0.573, 0.4838, 0.9911], ["O", 0.2623, 0.8541, 0.3441], ["Nd", 0.5088, 0.184, 0.8322], ["Nd", 0.1189, 0.2626, 0.8484], ["O", 0.7413, 0.7669, 0.3982], ["O", 0.8572, 0.8962, 0.6752], ["Nd", 0.6145, 0.619, 0.5919], ["N", 0.5746, 0.7069, 0.2149], ["O", 0.3884, 0.556, 0.9158], ["O", 0.1394, 0.3332, 0.5324], ["O", 0.7645, 0.5264, 0.1012], ["O", 0.7916, 0.7949, 0.1211], ["O", 0.7365, 0.3143, 0.9557], ["Zr", 0.363, 0.4716, 0.7543], ["O", 0.9194, 0.4958, 0.8878], ["O", 0.1814, 0.3569, 0.3056], ["O", 0.1834, 0.4589, 0.8176], ["Zr", 0.767, 0.3554, 0.3808], ["Zr", 0.8181, 0.1362, 0.942], ["Nd", 0.8459, 0.6945, 0.8379], ["O", 0.4677, 0.2905, 0.0007], ["O", 0.6538, 0.0763, 0.0011], ["O", 0.0555, 0.4662, 0.0907], ["O", 0.105, 0.8701, 0.5528], ["Zr", 0.1384, 0.9587, 0.4108]]}, "structure_after_r2scan": {"lattice_angstrom": [[10.629, 0.175, 0.054], [0.175, 11.239, -0.001], [0.054, -0.001, 11.57]], "sites_fractional": [["Nd", 0.9319, 0.1393, 0.6175], ["O", 0.3059, 0.2625, 0.7381], ["Nd", 0.0924, 0.5615, 0.2886], ["O", 0.3158, 0.858, 0.6881], ["O", 0.2509, 0.5031, 0.6171], ["O", 0.7242, 0.3546, 0.5537], ["Nd", 0.9271, 0.7878, 0.4741], ["Nd", 0.4569, 0.7608, 0.8379], ["Nd", 0.1367, 0.6092, 0.9524], ["Nd", 0.8066, 0.0662, 0.294], ["Zr", 0.6579, 0.9202, 0.0682], ["Zr", 0.4662, 0.9355, 0.6073], ["Zr", 0.0653, 0.0842, 0.0749], ["O", 0.1268, 0.0921, 0.6994], ["O", 0.4817, 0.4625, 0.487], ["O", 0.0794, 0.1643, 0.2313], ["Zr", 0.2852, 0.4196, 0.4638], ["O", 0.0043, 0.0457, 0.903], ["Nd", 0.7565, 0.3941, 0.7688], ["O", 0.2562, 0.7989, 0.931], ["O", 0.6116, 0.2248, 0.3783], ["N", 0.6112, 0.9925, 0.2279], ["O", 0.1108, 0.1076, 0.4607], ["O", 0.6771, 0.5238, 0.3629], ["Zr", 0.5469, 0.8476, 0.3447], ["N", 0.3724, 0.2563, 0.4661], ["Nd", 0.1194, 0.8857, 0.8032], ["Zr", 0.9783, 0.8167, 0.1434], ["O", 0.8099, 0.5803, 0.6776], ["Zr", 0.5428, 0.2996, 0.5647], ["O", 0.8784, 0.2019, 0.4307], ["N", 0.3, 0.5829, 0.3678], ["O", 0.4811, 0.1316, 0.6255], ["O", 0.4639, 0.7752, 0.4911], ["O", 0.99, 0.775, 0.9762], ["Nd", 0.2739, 0.3129, 0.128], ["O", 0.6352, 0.625, 0.8823], ["O", 0.9675, 0.9278, 0.3238], ["N", 0.7515, 0.1373, 0.7678], ["O", 0.4359, 0.6172, 0.6911], ["Zr", 0.8874, 0.4039, 0.0579], ["O", 0.7838, 0.2706, 0.2117], ["O", 0.1378, 0.9349, 0.1564], ["O", 0.9376, 0.4147, 0.3491], ["Nd", 0.2687, 0.7012, 0.5507], ["O", 0.5796, 0.9842, 0.4638], ["O", 0.2125, 0.1625, 0.0053], ["Nd", 0.0316, 0.5059, 0.6615], ["O", 0.1423, 0.6989, 0.1465], ["O", 0.8765, 0.0103, 0.1032], ["Zr", 0.4775, 0.547, 0.3136], ["O", 0.5031, 0.8504, 0.0166], ["O", 0.6261, 0.8093, 0.667], ["O", 0.9514, 0.3135, 0.724], ["O", 0.9545, 0.2374, 0.0061], ["O", 0.4658, 0.4278, 0.1889], ["O", 0.9239, 0.6963, 0.2726], ["Nd", 0.5829, 0.2257, 0.1417], ["O", 0.0505, 0.6174, 0.4922], ["O", 0.3288, 0.0193, 0.4943], ["O", 0.7697, 0.9096, 0.891], ["N", 0.5342, 0.3703, 0.7326], ["Zr", 0.7193, 0.956, 0.7359], ["O", 0.393, 0.1737, 0.225], ["Zr", 0.4567, 0.1106, 0.3752], ["Zr", 0.2607, 0.1654, 0.5885], ["Zr", 0.7381, 0.6556, 0.2408], ["O", 0.523, 0.9736, 0.7785], ["Nd", 0.3257, 0.8121, 0.1268], ["Zr", 0.0541, 0.2658, 0.3752], ["O", 0.059, 0.6926, 0.759], ["Nd", 0.5591, 0.4887, 0.0061], ["O", 0.355, 0.9243, 0.2977], ["Nd", 0.5018, 0.1791, 0.8327], ["Nd", 0.1183, 0.248, 0.8406], ["O", 0.7158, 0.7629, 0.3976], ["O", 0.8764, 0.9333, 0.6301], ["Nd", 0.6192, 0.6232, 0.5762], ["N", 0.5377, 0.7, 0.2275], ["O", 0.3698, 0.5608, 0.9198], ["O", 0.1289, 0.3183, 0.5351], ["O", 0.7516, 0.5165, 0.1284], ["O", 0.7799, 0.782, 0.1137], ["O", 0.7252, 0.3258, 0.965], ["Zr", 0.3586, 0.4655, 0.7635], ["O", 0.9061, 0.5048, 0.9142], ["O", 0.1928, 0.3707, 0.3123], ["O", 0.1698, 0.4483, 0.8263], ["Zr", 0.7631, 0.3538, 0.3754], ["Zr", 0.8198, 0.1233, 0.9336], ["Nd", 0.8306, 0.6932, 0.8562], ["O", 0.4482, 0.3023, 0.9938], ["O", 0.6411, 0.0926, 0.997], ["O", 0.0697, 0.4501, 0.0989], ["O", 0.1392, 0.8452, 0.466], ["Zr", 0.1662, 0.9699, 0.3571]]}, "run_times": ["r²SCAN and HSE06 on the channel's crystal in our DFT code (4 atoms): 11 s on 16 vCPUs (Intel Xeon).", "melt, quench and vibrations of the glass with PET-MAD, 6 runs (96 atoms): 1,385 to 1,803 s each on 4 vCPUs (AMD EPYC).", "r²SCAN relaxation of the glass in our DFT code, 6 runs (96 atoms): 345 to 638 s each on 16 vCPUs (AMD EPYC, Intel Xeon).", "levels of the glass in our DFT code, once with HSE06 and twice with dielectric-dependent PBE0, 6 runs (96 atoms): 207 to 460 s each on 16 vCPUs (AMD EPYC, Intel Xeon).", "melt and quench of the insulator on the channel with PET-MAD, 10 runs (278 atoms): 1,035 to 2,094 s each on 16 vCPUs (AMD EPYC).", "r²SCAN relaxation of the stack in our DFT code, 10 runs (368 atoms): 467 to 1,259 s each on 16 vCPUs (AMD EPYC, Intel Xeon)."]}